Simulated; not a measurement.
{"formula": "Ca2Cu2Zn15", "space_group": "R-3m", "property": "optical response and colour of a metal", "method": {"name": "r²SCAN", "program": "dft", "known_error": "In our tests on 21 metals, its reflectance near 633 nm missed the measured one by 4 percentage points in the median, but by 19 to 28 in copper, TiN and AuAl₂, and in an earlier test by 38 in VN."}, "notes": ["The spectrum is that of independent particles, without local fields or spin–orbit coupling. The free electrons' damping isn't calculated, but taken as 0.1 eV. The transitions between bands are smeared by 0.1 eV, and their lifetimes, which would smooth peaks and dips, are left out.", "A reflectance is a flat surface's at normal incidence, and the colour is that of its mirror reflection in daylight. They and ε are means over polarisations. The film is free-standing and has that mean ε, and the sunlight is AM1.5G. The sphere is far smaller than the wavelength, and a value for a range is a mean over photon energy.", "The lowest plasmon is taken as the first energy at which ε₁ rises through zero with an ε₂ under 2, or under 5 if that zero is sharp. The strongest peak of energy loss can lie far higher. Over 8 eV ε₁ often grazes zero, so the plasmon can be many eV wide, and another zero could have counted. Its energy hasn't been tested against measurement."], "values": {"unscreened_plasma_energy_of_free_electrons_eV": 5.0, "least_unscreened_plasma_energy_over_polarisations_eV": 4.58, "polarisation_of_plasmon_and_onset": "along c", "lowest_plasmon_eV": 11.78, "interband_onset_eV": null, "reflectance_percent": {"450 nm": 67, "550 nm": 64, "633 nm": 68, "650 nm": 69}, "permittivity_at_633_nm": {"ε1": -12, "ε2": 19}, "interband_ε2": {"0.5 eV": 141, "0.75 eV": 73, "1 eV": 51, "1.25 eV": 32, "1.5 eV": 26, "2 eV": 18, "3 eV": 13, "5 eV": 4.7}, "plasmonic_quality_−ε1/ε2_at_633_nm": 0.66, "colour_CIELAB": {"L*": 85, "a*": 1, "b*": -1, "C*": 2}, "sunlight_absorbed_by_an_opaque_piece_percent": 26, "daylight_through_a_10_nm_film_percent": 20, "width_of_hyperbolic_range_eV": 0.0, "absorption_of_a_small_sphere_in_water_um2_per_um3": {"400 to 700 nm": 13, "700 to 1350 nm": 3.1}, "mean_interband_ε2_from_800_to_2500_nm": 57}, "structure": {"cell": {"a": 8.891, "c": 12.903}, "sites": [["Ca", "6c", 0, 0, 0.3384], ["Cu", "6c", 0, 0, 0.0996], ["Zn", "9d", 0.5, 0, 0.5], ["Zn", "18f", 0.2896, 0, 0], ["Zn", "18h", 0.1655, 0.8345, 0.4873]], "relaxed_in": "r²SCAN", "starting_structure": "a calculated one from the Alexandria database"}, "ground_state": {"method": "r²SCAN", "program": "dft", "energy_above_hull_meV_per_atom": 35, "magnetic_order": "none"}, "notes_on_the_results": {"notes": ["The free electrons' plasma energy is 5.00 eV (4.6 across c and 5.7 along c). The plasmon is given for light polarised along c, where the crystal conducts best. With the transitions between bands, the lowest plasmon lies at 11.78 eV, where that polarisation's ε₁ rises through zero and ε₂, with the free electrons' part, is 0.72.", "For light polarised along c, the ε₂ of the transitions between bands is already over 1 at 0.3 eV, the lowest energy that is looked at, so no onset is given. A clear window, in which it stays under 1 just above the plasmon, is looked for only where the plasmon lies under 5 eV.", "The absorption of a small sphere of it in water has no strong, clear peak between 0.5 and 5 eV, but rises to 104 μm² per μm³ by 5 eV. The sphere's plasmon needs ε₁ near −3.5 and a small ε₂."]}, "run_times": {"this_property": ["r²SCAN single point with independent-particle optics (19 atoms, 200 k-points, 220 bands, k·p interpolation between the k-points): 6.0 min on 4 vCPUs (Intel Xeon)."]}}